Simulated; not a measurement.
{"material": "amorphous Si₀.₇Er₀.₃O₁.₈₅ on 4H-SiC", "family": "amorphous insulators on GaN and silicon carbide", "design": {"channel": "4H-SiC", "host": "Si", "guest": "Er", "share": 0.3, "nitrogen": 0}, "what": "one periodic stack of amorphous Si₀.₇Er₀.₃O₁.₈₅ and 4H-SiC(0001), with two interfaces", "formula": "Er10C120H24O75Si144", "method": "Quenched from the melt with the learned potential PET-MAD, and partly relaxed in r²SCAN (our DFT code) with the channel's inner planes held. The barriers use this stack's line-up, HSE06 edges for the channel, and dielectric-dependent PBE0 edges for the vibrating glass. The channel is two mirrored halves, whose backs are capped with hydrogen and face each other across a gap.", "check_against_measurements": {"summary": "Barriers for holes were compared with 18 photoemission values from three groups, mostly of simple oxides on GaN. A change of insulator within one group's values was 0.63 eV off, against 1.03 eV for predicting no change, but among the metal oxides alone it was hardly better than predicting no change. Barriers for electrons failed the same check (1.6 eV off, no better than no change), and oxynitrides, the interface's own dipole and the other properties are unchecked.", "properties": {"barrier for holes": {"bar": "missed, with an error in a change of 0.63 eV, where 0.5 was allowed and predicting no change gives 1.03", "least_change_taken_as_resolved": "0.65 eV"}}, "failed": {"barrier for electrons": "an error in a change of 1.63 eV, against a bar of 0.50 and 1.60 for predicting no change"}}, "known_limit": "Against 12 measured cases on GaN and SiC, ten of this method's conduction edges were within about 0.8 eV, as often high as low. MgO's was about 3 eV too low, and that of an oxide of Al and Ti 1.5 eV too high. So a change in the barrier for electrons between insulators was no better than predicting none. Where our DFT code holds a lanthanide's 4f shell in the core, it uses pslibrary's PAW files with an added f projector. That projector was set by agreement with VASP, so a repeat in VASP isn't wholly independent.", "caveats": ["The learned potential treated Er as Y. DFT has Er with its 4f shell in the core, so the edges leave out any 4f levels.", "By our own rule, a cell is partly crystallised if its cations' strongest Bragg peak is over half a perfect crystal's. Glassy ones have 0.15 to 0.4 of it, and some lie between.", "The hybrid's gaps of these glasses can miss those of real films by about 2 eV either way. Silica's is 9.9 eV against a measured 8.9 (Afanas'ev and Stesmans, 2000), and MgO's barriers on GaN are 2.3 eV for holes and 0.1 for electrons, against a measured 1.2 and 2.8 (Supardan and colleagues, 2019)."], "against_photoemission": "This very pair wasn't compared. In the check's SiO₂ on 4H-SiC, the insulator's conduction edge over the channel's valence edge is 0.13 eV above one group's measured value, and the barrier for holes is 0.88 eV above one group's measured value. This design may miss by another amount.", "quench_ps": 13.8, "partly_crystallised": false, "strongest_bragg_peak_of_the_cations": 0.213, "barriers_ev": {"electrons": 2.072, "holes": 2.687}, "r2scan_gap_at_one_k_point_ev": 2.319, "largest_force_left_ev_angstrom": 0.019, "structure_from_learned_potential": {"lattice_angstrom": [[9.228, 5.328, 0.0], [-9.228, 5.328, 0.0], [0.0, 0.0, 45.295]], "sites_fractional": [["Si", 0.0015, 0.5009, 0.607], ["Si", 0.1679, 0.8369, 0.6049], ["Si", 0.9999, 0.0019, 0.6022], ["Si", 0.1652, 0.336, 0.6024], ["Si", 0.3332, 0.6725, 0.6046], ["Si", 0.3315, 0.178, 0.607], ["Si", 0.5015, 0.5112, 0.6038], ["Si", 0.6697, 0.8405, 0.6051], ["Si", 0.498, 0.0021, 0.6056], ["Si", 0.6677, 0.3415, 0.6066], ["Si", 0.8314, 0.6668, 0.6052], ["Si", 0.839, 0.168, 0.6051], ["C", 0.1649, 0.6682, 0.5913], ["C", 0.3335, 0.0084, 0.5922], ["C", 0.1676, 0.1701, 0.5897], ["C", 0.3317, 0.5047, 0.5909], ["C", 0.501, 0.8373, 0.5909], ["C", 0.5004, 0.3396, 0.5922], ["C", 0.6697, 0.6735, 0.5905], ["C", 0.8337, 0.0027, 0.5896], ["C", 0.6684, 0.1706, 0.5942], ["C", 0.8356, 0.502, 0.5918], ["C", 0.9996, 0.8334, 0.5918], ["C", 0.9989, 0.3369, 0.5905], ["Si", 0.1658, 0.6664, 0.5496], ["Si", 0.3333, 0.0019, 0.55], ["Si", 0.1674, 0.1671, 0.5488], ["Si", 0.333, 0.5011, 0.5491], ["Si", 0.5002, 0.834, 0.5494], ["Si", 0.4999, 0.334, 0.5499], ["Si", 0.6675, 0.6681, 0.5492], ["Si", 0.8329, 0.0004, 0.5488], ["Si", 0.667, 0.1674, 0.5504], ["Si", 0.834, 0.5001, 0.5499], ["Si", 0.9998, 0.8327, 0.5495], ["Si", 0.9994, 0.3341, 0.5492], ["C", 0.1667, 0.5, 0.5357], ["C", 0.3333, 0.8333, 0.5357], ["C", 0.1667, 1.0, 0.5357], ["C", 0.3333, 0.3333, 0.5357], ["C", 0.5, 0.6667, 0.5357], ["C", 0.5, 0.1667, 0.5357], ["C", 0.6667, 0.5, 0.5357], ["C", 0.8333, 0.8333, 0.5357], ["C", 0.6667, 1.0, 0.5357], ["C", 0.8333, 0.3333, 0.5357], ["C", 0.0, 0.6667, 0.5357], ["C", 0.0, 0.1667, 0.5357], ["Si", 0.1667, 0.5, 0.4938], ["Si", 0.3333, 0.8333, 0.4938], ["Si", 0.1667, 1.0, 0.4938], ["Si", 0.3333, 0.3333, 0.4938], ["Si", 0.5, 0.6667, 0.4938], ["Si", 0.5, 0.1667, 0.4938], ["Si", 0.6667, 0.5, 0.4938], ["Si", 0.8333, 0.8333, 0.4938], ["Si", 0.6667, 1.0, 0.4938], ["Si", 0.8333, 0.3333, 0.4938], ["Si", 0.0, 0.6667, 0.4938], ["Si", 0.0, 0.1667, 0.4938], ["C", 0.1667, 0.6667, 0.4799], ["C", 0.3333, 0.0, 0.4799], ["C", 0.1667, 0.1667, 0.4799], ["C", 0.3333, 0.5, 0.4799], ["C", 0.5, 0.8333, 0.4799], ["C", 0.5, 0.3333, 0.4799], ["C", 0.6667, 0.6667, 0.4799], ["C", 0.8333, 0.0, 0.4799], ["C", 0.6667, 0.1667, 0.4799], ["C", 0.8333, 0.5, 0.4799], ["C", 0.0, 0.8333, 0.4799], ["C", 0.0, 0.3333, 0.4799], ["Si", 0.1667, 0.6667, 0.4382], ["Si", 0.3333, 0.0, 0.4382], ["Si", 0.1667, 0.1667, 0.4382], ["Si", 0.3333, 0.5, 0.4382], ["Si", 0.5, 0.8333, 0.4382], ["Si", 0.5, 0.3333, 0.4382], ["Si", 0.6667, 0.6667, 0.4382], ["Si", 0.8333, 0.0, 0.4382], ["Si", 0.6667, 0.1667, 0.4382], ["Si", 0.8333, 0.5, 0.4382], ["Si", 0.0, 0.8333, 0.4382], ["Si", 0.0, 0.3333, 0.4382], ["C", 1.0, 0.5, 0.4245], ["C", 0.1667, 0.8333, 0.4245], ["C", 0.0, 0.0, 0.4245], ["C", 0.1667, 0.3333, 0.4245], ["C", 0.3333, 0.6667, 0.4245], ["C", 0.3333, 0.1667, 0.4245], ["C", 0.5, 0.5, 0.4245], ["C", 0.6667, 0.8333, 0.4245], ["C", 0.5, 1.0, 0.4245], ["C", 0.6667, 0.3333, 0.4245], ["C", 0.8333, 0.6667, 0.4245], ["C", 0.8333, 0.1667, 0.4245], ["Si", 1.0, 0.5, 0.3827], ["Si", 0.1667, 0.8333, 0.3827], ["Si", 0.0, 0.0, 0.3827], ["Si", 0.1667, 0.3333, 0.3827], ["Si", 0.3333, 0.6667, 0.3827], ["Si", 0.3333, 0.1667, 0.3827], ["Si", 0.5, 0.5, 0.3827], ["Si", 0.6667, 0.8333, 0.3827], ["Si", 0.5, 1.0, 0.3827], ["Si", 0.6667, 0.3333, 0.3827], ["Si", 0.8333, 0.6667, 0.3827], ["Si", 0.8333, 0.1667, 0.3827], ["C", 0.1667, 0.6667, 0.3687], ["C", 0.3333, 0.0, 0.3687], ["C", 0.1667, 0.1667, 0.3687], ["C", 0.3333, 0.5, 0.3687], ["C", 0.5, 0.8333, 0.3687], ["C", 0.5, 0.3333, 0.3687], ["C", 0.6667, 0.6667, 0.3687], ["C", 0.8333, 0.0, 0.3687], ["C", 0.6667, 0.1667, 0.3687], ["C", 0.8333, 0.5, 0.3687], ["C", 0.0, 0.8333, 0.3687], ["C", 0.0, 0.3333, 0.3687], ["H", 0.1667, 0.6667, 0.3451], ["H", 0.3333, 0.0, 0.3451], ["H", 0.1667, 0.1667, 0.3451], ["H", 0.3333, 0.5, 0.3451], ["H", 0.5, 0.8333, 0.3451], ["H", 0.5, 0.3333, 0.3451], ["H", 0.6667, 0.6667, 0.3451], ["H", 0.8333, 0.0, 0.3451], ["H", 0.6667, 0.1667, 0.3451], ["H", 0.8333, 0.5, 0.3451], ["H", 0.0, 0.8333, 0.3451], ["H", 0.0, 0.3333, 0.3451], ["Si", 0.9999, 0.4995, 0.9992], ["Si", 0.1611, 0.8281, 0.9994], ["Si", 0.9992, 0.9999, 0.9998], ["Si", 0.1707, 0.3388, 0.0011], ["Si", 0.3401, 0.6647, 0.9988], ["Si", 0.3219, 0.1623, 0.9974], ["Si", 0.4984, 0.5034, 0.0007], ["Si", 0.6676, 0.8367, 0.9981], ["Si", 0.4939, 0.9967, 0.999], ["Si", 0.664, 0.3301, 0.0071], ["Si", 0.8306, 0.6676, 0.0008], ["Si", 0.8355, 0.1677, 0.9977], ["C", 0.1682, 0.6644, 0.0126], ["C", 0.3269, 0.9986, 0.0124], ["C", 0.1645, 0.1685, 0.0141], ["C", 0.3344, 0.5009, 0.0158], ["C", 0.4996, 0.8336, 0.0137], ["C", 0.4956, 0.3302, 0.0121], ["C", 0.6663, 0.6679, 0.0136], ["C", 0.8337, 0.0019, 0.0132], ["C", 0.6657, 0.1641, 0.0133], ["C", 0.8326, 0.4992, 0.0139], ["C", 0.9979, 0.8317, 0.0144], ["C", 0.0001, 0.3352, 0.013], ["Si", 0.1677, 0.6663, 0.055], ["Si", 0.3313, 0.9992, 0.0548], ["Si", 0.1661, 0.1667, 0.0555], ["Si", 0.3336, 0.5009, 0.0563], ["Si", 0.4996, 0.8329, 0.055], ["Si", 0.4981, 0.3322, 0.0557], ["Si", 0.6667, 0.668, 0.0554], ["Si", 0.8334, 0.0004, 0.0549], ["Si", 0.6667, 0.1653, 0.0559], ["Si", 0.834, 0.5003, 0.0563], ["Si", 0.9998, 0.8336, 0.0557], ["Si", 0.0003, 0.3337, 0.0552], ["C", 0.1667, 0.5, 0.0694], ["C", 0.3333, 0.8333, 0.0694], ["C", 0.1667, 1.0, 0.0694], ["C", 0.3333, 0.3333, 0.0694], ["C", 0.5, 0.6667, 0.0694], ["C", 0.5, 0.1667, 0.0694], ["C", 0.6667, 0.5, 0.0694], ["C", 0.8333, 0.8333, 0.0694], ["C", 0.6667, 1.0, 0.0694], ["C", 0.8333, 0.3333, 0.0694], ["C", 0.0, 0.6667, 0.0694], ["C", 0.0, 0.1667, 0.0694], ["Si", 0.1667, 0.5, 0.1112], ["Si", 0.3333, 0.8333, 0.1112], ["Si", 0.1667, 1.0, 0.1112], ["Si", 0.3333, 0.3333, 0.1112], ["Si", 0.5, 0.6667, 0.1112], ["Si", 0.5, 0.1667, 0.1112], ["Si", 0.6667, 0.5, 0.1112], ["Si", 0.8333, 0.8333, 0.1112], ["Si", 0.6667, 1.0, 0.1112], ["Si", 0.8333, 0.3333, 0.1112], ["Si", 0.0, 0.6667, 0.1112], ["Si", 0.0, 0.1667, 0.1112], ["C", 0.1667, 0.6667, 0.1251], ["C", 0.3333, 0.0, 0.1251], ["C", 0.1667, 0.1667, 0.1251], ["C", 0.3333, 0.5, 0.1251], ["C", 0.5, 0.8333, 0.1251], ["C", 0.5, 0.3333, 0.1251], ["C", 0.6667, 0.6667, 0.1251], ["C", 0.8333, 0.0, 0.1251], ["C", 0.6667, 0.1667, 0.1251], ["C", 0.8333, 0.5, 0.1251], ["C", 0.0, 0.8333, 0.1251], ["C", 0.0, 0.3333, 0.1251], ["Si", 0.1667, 0.6667, 0.1668], ["Si", 0.3333, 0.0, 0.1668], ["Si", 0.1667, 0.1667, 0.1668], ["Si", 0.3333, 0.5, 0.1668], ["Si", 0.5, 0.8333, 0.1668], ["Si", 0.5, 0.3333, 0.1668], ["Si", 0.6667, 0.6667, 0.1668], ["Si", 0.8333, 0.0, 0.1668], ["Si", 0.6667, 0.1667, 0.1668], ["Si", 0.8333, 0.5, 0.1668], ["Si", 0.0, 0.8333, 0.1668], ["Si", 0.0, 0.3333, 0.1668], ["C", 1.0, 0.5, 0.1805], ["C", 0.1667, 0.8333, 0.1805], ["C", 0.0, 0.0, 0.1805], ["C", 0.1667, 0.3333, 0.1805], ["C", 0.3333, 0.6667, 0.1805], ["C", 0.3333, 0.1667, 0.1805], ["C", 0.5, 0.5, 0.1805], ["C", 0.6667, 0.8333, 0.1805], ["C", 0.5, 1.0, 0.1805], ["C", 0.6667, 0.3333, 0.1805], ["C", 0.8333, 0.6667, 0.1805], ["C", 0.8333, 0.1667, 0.1805], ["Si", 1.0, 0.5, 0.2224], ["Si", 0.1667, 0.8333, 0.2224], ["Si", 0.0, 0.0, 0.2224], ["Si", 0.1667, 0.3333, 0.2224], ["Si", 0.3333, 0.6667, 0.2224], ["Si", 0.3333, 0.1667, 0.2224], ["Si", 0.5, 0.5, 0.2224], ["Si", 0.6667, 0.8333, 0.2224], ["Si", 0.5, 1.0, 0.2224], ["Si", 0.6667, 0.3333, 0.2224], ["Si", 0.8333, 0.6667, 0.2224], ["Si", 0.8333, 0.1667, 0.2224], ["C", 0.1667, 0.6667, 0.2363], ["C", 0.3333, 0.0, 0.2363], ["C", 0.1667, 0.1667, 0.2363], ["C", 0.3333, 0.5, 0.2363], ["C", 0.5, 0.8333, 0.2363], ["C", 0.5, 0.3333, 0.2363], ["C", 0.6667, 0.6667, 0.2363], ["C", 0.8333, 0.0, 0.2363], ["C", 0.6667, 0.1667, 0.2363], ["C", 0.8333, 0.5, 0.2363], ["C", 0.0, 0.8333, 0.2363], ["C", 0.0, 0.3333, 0.2363], ["H", 0.1667, 0.6667, 0.2599], ["H", 0.3333, 0.0, 0.2599], ["H", 0.1667, 0.1667, 0.2599], ["H", 0.3333, 0.5, 0.2599], ["H", 0.5, 0.8333, 0.2599], ["H", 0.5, 0.3333, 0.2599], ["H", 0.6667, 0.6667, 0.2599], ["H", 0.8333, 0.0, 0.2599], ["H", 0.6667, 0.1667, 0.2599], ["H", 0.8333, 0.5, 0.2599], ["H", 0.0, 0.8333, 0.2599], ["H", 0.0, 0.3333, 0.2599], ["O", 0.6562, 0.2344, 0.857], ["O", 0.3142, 0.7804, 0.9123], ["O", 0.3069, 0.2, 0.8315], ["Er", 0.9882, 0.9486, 0.7216], ["Si", 0.805, 0.1574, 0.7098], ["Si", 0.6908, 0.8664, 0.6768], ["O", 0.9197, 0.3028, 0.69], ["O", 0.3413, 0.4252, 0.6826], ["Er", 0.966, 0.7868, 0.8068], ["Er", 0.3233, 0.0144, 0.8244], ["Si", 0.9761, 0.4687, 0.6797], ["O", 0.9429, 0.3645, 0.7722], ["O", 0.4882, 0.7039, 0.8907], ["O", 0.4845, 0.2315, 0.8988], ["O", 0.5375, 0.7164, 0.6858], ["O", 0.8063, 0.7325, 0.875], ["O", 0.6715, 0.5028, 0.9092], ["O", 0.3313, 0.6938, 0.6406], ["O", 0.0966, 0.1802, 0.921], ["Si", 0.3456, 0.1938, 0.7353], ["Si", 0.3171, 0.648, 0.8962], ["O", 0.4918, 0.4565, 0.809], ["O", 0.8257, 0.8594, 0.6893], ["Er", 0.4384, 0.7241, 0.7733], ["Er", 0.0733, 0.2578, 0.7651], ["Er", 0.7133, 0.1461, 0.7753], ["O", 0.8528, 0.5098, 0.6863], ["O", 0.4026, 0.001, 0.8671], ["O", 0.3631, 0.2088, 0.6998], ["O", 0.8439, 0.1858, 0.9627], ["O", 0.4894, 0.4425, 0.8648], ["O", 0.8904, 0.1023, 0.7939], ["Si", 0.3788, 0.3676, 0.8359], ["Si", 0.8295, 0.3562, 0.8604], ["Si", 0.3128, 0.9266, 0.763], ["O", 0.1489, 0.3168, 0.6383], ["O", 0.3772, 0.063, 0.7414], ["O", 0.1814, 0.9078, 0.7833], ["Si", 0.0188, 0.1637, 0.6521], ["Er", 0.6138, 0.6977, 0.8523], ["O", 0.2562, 0.4169, 0.8381], ["O", 0.0138, 0.9971, 0.9644], ["O", 0.6207, 0.5186, 0.6844], ["O", 0.187, 0.8361, 0.641], ["O", 0.1469, 0.5619, 0.8085], ["Si", 0.3312, 0.837, 0.6544], ["O", 0.7022, 0.186, 0.7311], ["O", 0.2937, 0.1612, 0.962], ["O", 0.6803, 0.8587, 0.6405], ["Si", 0.5448, 0.1313, 0.8835], ["O", 0.988, 0.5139, 0.9619], ["O", 0.9114, 0.5779, 0.795], ["O", 0.8192, 0.6508, 0.6411], ["O", 0.3573, 0.6464, 0.9629], ["O", 0.887, 0.3562, 0.8269], ["O", 0.4233, 0.6893, 0.8224], ["Si", 0.2864, 0.2553, 0.675], ["O", 0.2355, 0.5071, 0.9179], ["O", 0.8418, 0.6565, 0.9648], ["O", 0.1646, 0.9808, 0.9176], ["O", 0.4455, 0.9629, 0.7863], ["Si", 0.9824, 0.6602, 0.9501], ["O", 0.107, 0.1663, 0.6824], ["O", 0.9617, 0.6593, 0.914], ["Si", 0.1449, 0.0849, 0.9397], ["O", 0.657, 0.9133, 0.772], ["O", 0.6712, 0.3659, 0.6425], ["O", 0.3893, 0.4068, 0.919], ["Si", 0.4552, 0.4638, 0.7732], ["Si", 0.2607, 0.5705, 0.8334], ["O", 0.3258, 0.8372, 0.6895], ["O", 0.9047, 0.8863, 0.7678], ["O", 0.1132, 0.5803, 0.7004], ["O", 0.226, 0.62, 0.8651], ["Si", 0.8021, 0.9275, 0.7871], ["O", 0.1211, 0.8594, 0.8423], ["O", 0.4902, 0.9993, 0.9642], ["O", 0.1817, 0.1492, 0.7439], ["O", 0.1294, 0.7962, 0.9634], ["O", 0.9137, 0.3303, 0.8862], ["O", 0.6699, 0.8417, 0.9631], ["O", 0.703, 0.0167, 0.6888], ["Si", 0.9711, 0.4703, 0.8001], ["O", 0.1892, 0.3655, 0.965], ["O", 0.5035, 0.5444, 0.6384], ["O", 0.4804, 0.5005, 0.9656], ["O", 0.475, 0.98, 0.6415], ["Er", 0.5448, 0.8901, 0.9324], ["O", 0.0916, 0.8191, 0.7164], ["Si", 0.4993, 0.5581, 0.6739], ["Si", 0.8178, 0.605, 0.8909], ["Er", 0.9978, 0.3029, 0.9271], ["O", 0.4583, 0.3326, 0.7551], ["O", 0.0048, 0.0167, 0.6379], ["Si", 0.1896, 0.7486, 0.7118], ["O", 0.872, 0.163, 0.6408], ["O", 0.6237, 0.0711, 0.9036], ["O", 0.5637, 0.625, 0.7627], ["O", 0.0063, 0.4916, 0.6436], ["O", 0.9129, 0.1258, 0.7304], ["O", 0.8449, 0.5169, 0.8647], ["O", 0.3255, 0.2059, 0.6432], ["Er", 0.1819, 0.8487, 0.8882], ["Si", 0.339, 0.485, 0.9457], ["O", 0.2802, 0.7758, 0.7448], ["Si", 0.7393, 0.5121, 0.6636], ["Si", 0.5042, 0.3907, 0.8999], ["O", 0.2953, 0.4512, 0.7714], ["O", 0.7703, 0.8283, 0.8169]]}, "structure_after_r2scan": {"lattice_angstrom": [[9.228, 5.328, 0.0], [-9.228, 5.328, 0.0], [0.0, 0.0, 45.295]], "sites_fractional": [["Si", 0.0022, 0.498, 0.607], ["Si", 0.1686, 0.8347, 0.6052], ["Si", 0.0004, 0.9998, 0.6024], ["Si", 0.1664, 0.334, 0.6027], ["Si", 0.3342, 0.6706, 0.6047], ["Si", 0.3322, 0.1745, 0.607], ["Si", 0.5015, 0.5078, 0.6041], ["Si", 0.6704, 0.8375, 0.6053], ["Si", 0.4991, 0.0001, 0.6057], ["Si", 0.6685, 0.3388, 0.6065], ["Si", 0.8321, 0.6641, 0.6054], ["Si", 0.84, 0.1659, 0.6054], ["C", 0.1654, 0.6662, 0.5914], ["C", 0.3342, 0.0061, 0.5922], ["C", 0.1684, 0.1681, 0.5898], ["C", 0.3327, 0.5028, 0.5911], ["C", 0.5023, 0.8357, 0.5911], ["C", 0.5009, 0.3372, 0.5923], ["C", 0.6698, 0.6706, 0.591], ["C", 0.8338, 0.0003, 0.5898], ["C", 0.6693, 0.1687, 0.5943], ["C", 0.8364, 0.5, 0.5918], ["C", 0.0002, 0.8314, 0.5921], ["C", 0.0001, 0.3348, 0.5907], ["Si", 0.1657, 0.6659, 0.5497], ["Si", 0.3333, 0.0016, 0.5501], ["Si", 0.1675, 0.1669, 0.5489], ["Si", 0.3329, 0.5007, 0.5493], ["Si", 0.5005, 0.8337, 0.5496], ["Si", 0.4999, 0.3336, 0.55], ["Si", 0.6675, 0.6676, 0.5495], ["Si", 0.8329, 1.0, 0.549], ["Si", 0.6673, 0.1669, 0.5505], ["Si", 0.8342, 0.4998, 0.5499], ["Si", 0.9999, 0.8323, 0.5496], ["Si", 0.9995, 0.3337, 0.5493], ["C", 0.1667, 0.5, 0.5357], ["C", 0.3333, 0.8333, 0.5357], ["C", 0.1667, 1.0, 0.5357], ["C", 0.3333, 0.3333, 0.5357], ["C", 0.5, 0.6667, 0.5357], ["C", 0.5, 0.1667, 0.5357], ["C", 0.6667, 0.5, 0.5357], ["C", 0.8333, 0.8333, 0.5357], ["C", 0.6667, 1.0, 0.5357], ["C", 0.8333, 0.3333, 0.5357], ["C", 0.0, 0.6667, 0.5357], ["C", 0.0, 0.1667, 0.5357], ["Si", 0.1667, 0.5, 0.4938], ["Si", 0.3333, 0.8333, 0.4938], ["Si", 0.1667, 1.0, 0.4938], ["Si", 0.3333, 0.3333, 0.4938], ["Si", 0.5, 0.6667, 0.4938], ["Si", 0.5, 0.1667, 0.4938], ["Si", 0.6667, 0.5, 0.4938], ["Si", 0.8333, 0.8333, 0.4938], ["Si", 0.6667, 1.0, 0.4938], ["Si", 0.8333, 0.3333, 0.4938], ["Si", 0.0, 0.6667, 0.4938], ["Si", 0.0, 0.1667, 0.4938], ["C", 0.1667, 0.6667, 0.4799], ["C", 0.3333, 0.0, 0.4799], ["C", 0.1667, 0.1667, 0.4799], ["C", 0.3333, 0.5, 0.4799], ["C", 0.5, 0.8333, 0.4799], ["C", 0.5, 0.3333, 0.4799], ["C", 0.6667, 0.6667, 0.4799], ["C", 0.8333, 0.0, 0.4799], ["C", 0.6667, 0.1667, 0.4799], ["C", 0.8333, 0.5, 0.4799], ["C", 0.0, 0.8333, 0.4799], ["C", 0.0, 0.3333, 0.4799], ["Si", 0.1667, 0.6667, 0.4382], ["Si", 0.3333, 0.0, 0.4382], ["Si", 0.1667, 0.1667, 0.4382], ["Si", 0.3333, 0.5, 0.4382], ["Si", 0.5, 0.8333, 0.4382], ["Si", 0.5, 0.3333, 0.4382], ["Si", 0.6667, 0.6667, 0.4382], ["Si", 0.8333, 0.0, 0.4382], ["Si", 0.6667, 0.1667, 0.4382], ["Si", 0.8333, 0.5, 0.4382], ["Si", 0.0, 0.8333, 0.4382], ["Si", 0.0, 0.3333, 0.4382], ["C", 1.0, 0.5, 0.4245], ["C", 0.1667, 0.8333, 0.4245], ["C", 0.0, 0.0, 0.4245], ["C", 0.1667, 0.3333, 0.4245], ["C", 0.3333, 0.6667, 0.4245], ["C", 0.3333, 0.1667, 0.4245], ["C", 0.5, 0.5, 0.4245], ["C", 0.6667, 0.8333, 0.4245], ["C", 0.5, 1.0, 0.4245], ["C", 0.6667, 0.3333, 0.4245], ["C", 0.8333, 0.6667, 0.4245], ["C", 0.8333, 0.1667, 0.4245], ["Si", 1.0, 0.5, 0.3827], ["Si", 0.1667, 0.8333, 0.3827], ["Si", 0.0, 0.0, 0.3827], ["Si", 0.1667, 0.3333, 0.3827], ["Si", 0.3333, 0.6667, 0.3827], ["Si", 0.3333, 0.1667, 0.3827], ["Si", 0.5, 0.5, 0.3827], ["Si", 0.6667, 0.8333, 0.3827], ["Si", 0.5, 1.0, 0.3827], ["Si", 0.6667, 0.3333, 0.3827], ["Si", 0.8333, 0.6667, 0.3827], ["Si", 0.8333, 0.1667, 0.3827], ["C", 0.1667, 0.6667, 0.3687], ["C", 0.3333, 0.0, 0.3687], ["C", 0.1667, 0.1667, 0.3687], ["C", 0.3333, 0.5, 0.3687], ["C", 0.5, 0.8333, 0.3687], ["C", 0.5, 0.3333, 0.3687], ["C", 0.6667, 0.6667, 0.3687], ["C", 0.8333, 0.0, 0.3687], ["C", 0.6667, 0.1667, 0.3687], ["C", 0.8333, 0.5, 0.3687], ["C", 0.0, 0.8333, 0.3687], ["C", 0.0, 0.3333, 0.3687], ["H", 0.1667, 0.6667, 0.3451], ["H", 0.3333, 0.0, 0.3451], ["H", 0.1667, 0.1667, 0.3451], ["H", 0.3333, 0.5, 0.3451], ["H", 0.5, 0.8333, 0.3451], ["H", 0.5, 0.3333, 0.3451], ["H", 0.6667, 0.6667, 0.3451], ["H", 0.8333, 0.0, 0.3451], ["H", 0.6667, 0.1667, 0.3451], ["H", 0.8333, 0.5, 0.3451], ["H", 0.0, 0.8333, 0.3451], ["H", 0.0, 0.3333, 0.3451], ["Si", 0.9995, 0.497, 0.9997], ["Si", 0.1608, 0.8257, 0.9995], ["Si", 0.9988, 0.9972, 0.9999], ["Si", 0.1699, 0.336, 0.0012], ["Si", 0.3391, 0.6623, 0.9988], ["Si", 0.3217, 0.1597, 0.9975], ["Si", 0.498, 0.5008, 0.0009], ["Si", 0.6671, 0.835, 0.998], ["Si", 0.4931, 0.9944, 0.9991], ["Si", 0.6642, 0.3289, 0.0069], ["Si", 0.8302, 0.6655, 0.0008], ["Si", 0.8362, 0.1659, 0.9976], ["C", 0.1682, 0.6627, 0.0127], ["C", 0.3268, 0.9966, 0.0125], ["C", 0.1641, 0.1663, 0.0141], ["C", 0.3339, 0.4988, 0.0157], ["C", 0.4991, 0.8316, 0.0136], ["C", 0.4953, 0.3283, 0.0121], ["C", 0.6658, 0.6661, 0.0134], ["C", 0.8335, 0.9997, 0.0131], ["C", 0.6654, 0.1625, 0.0129], ["C", 0.8323, 0.4975, 0.0141], ["C", 0.9977, 0.8299, 0.0144], ["C", 0.0001, 0.3331, 0.0132], ["Si", 0.1679, 0.6659, 0.0549], ["Si", 0.331, 0.9987, 0.0547], ["Si", 0.1659, 0.1662, 0.0554], ["Si", 0.3334, 0.5006, 0.0562], ["Si", 0.4994, 0.8324, 0.0549], ["Si", 0.4981, 0.3318, 0.0557], ["Si", 0.6667, 0.6677, 0.0552], ["Si", 0.8335, 0.0001, 0.0548], ["Si", 0.6667, 0.1651, 0.0557], ["Si", 0.8338, 0.4999, 0.0564], ["Si", 0.9996, 0.8332, 0.0556], ["Si", 0.0004, 0.3333, 0.0552], ["C", 0.1667, 0.5, 0.0694], ["C", 0.3333, 0.8333, 0.0694], ["C", 0.1667, 1.0, 0.0694], ["C", 0.3333, 0.3333, 0.0694], ["C", 0.5, 0.6667, 0.0694], ["C", 0.5, 0.1667, 0.0694], ["C", 0.6667, 0.5, 0.0694], ["C", 0.8333, 0.8333, 0.0694], ["C", 0.6667, 1.0, 0.0694], ["C", 0.8333, 0.3333, 0.0694], ["C", 0.0, 0.6667, 0.0694], ["C", 0.0, 0.1667, 0.0694], ["Si", 0.1667, 0.5, 0.1112], ["Si", 0.3333, 0.8333, 0.1112], ["Si", 0.1667, 1.0, 0.1112], ["Si", 0.3333, 0.3333, 0.1112], ["Si", 0.5, 0.6667, 0.1112], ["Si", 0.5, 0.1667, 0.1112], ["Si", 0.6667, 0.5, 0.1112], ["Si", 0.8333, 0.8333, 0.1112], ["Si", 0.6667, 1.0, 0.1112], ["Si", 0.8333, 0.3333, 0.1112], ["Si", 0.0, 0.6667, 0.1112], ["Si", 0.0, 0.1667, 0.1112], ["C", 0.1667, 0.6667, 0.1251], ["C", 0.3333, 0.0, 0.1251], ["C", 0.1667, 0.1667, 0.1251], ["C", 0.3333, 0.5, 0.1251], ["C", 0.5, 0.8333, 0.1251], ["C", 0.5, 0.3333, 0.1251], ["C", 0.6667, 0.6667, 0.1251], ["C", 0.8333, 0.0, 0.1251], ["C", 0.6667, 0.1667, 0.1251], ["C", 0.8333, 0.5, 0.1251], ["C", 0.0, 0.8333, 0.1251], ["C", 0.0, 0.3333, 0.1251], ["Si", 0.1667, 0.6667, 0.1668], ["Si", 0.3333, 0.0, 0.1668], ["Si", 0.1667, 0.1667, 0.1668], ["Si", 0.3333, 0.5, 0.1668], ["Si", 0.5, 0.8333, 0.1668], ["Si", 0.5, 0.3333, 0.1668], ["Si", 0.6667, 0.6667, 0.1668], ["Si", 0.8333, 0.0, 0.1668], ["Si", 0.6667, 0.1667, 0.1668], ["Si", 0.8333, 0.5, 0.1668], ["Si", 0.0, 0.8333, 0.1668], ["Si", 0.0, 0.3333, 0.1668], ["C", 1.0, 0.5, 0.1805], ["C", 0.1667, 0.8333, 0.1805], ["C", 0.0, 0.0, 0.1805], ["C", 0.1667, 0.3333, 0.1805], ["C", 0.3333, 0.6667, 0.1805], ["C", 0.3333, 0.1667, 0.1805], ["C", 0.5, 0.5, 0.1805], ["C", 0.6667, 0.8333, 0.1805], ["C", 0.5, 1.0, 0.1805], ["C", 0.6667, 0.3333, 0.1805], ["C", 0.8333, 0.6667, 0.1805], ["C", 0.8333, 0.1667, 0.1805], ["Si", 1.0, 0.5, 0.2224], ["Si", 0.1667, 0.8333, 0.2224], ["Si", 0.0, 0.0, 0.2224], ["Si", 0.1667, 0.3333, 0.2224], ["Si", 0.3333, 0.6667, 0.2224], ["Si", 0.3333, 0.1667, 0.2224], ["Si", 0.5, 0.5, 0.2224], ["Si", 0.6667, 0.8333, 0.2224], ["Si", 0.5, 1.0, 0.2224], ["Si", 0.6667, 0.3333, 0.2224], ["Si", 0.8333, 0.6667, 0.2224], ["Si", 0.8333, 0.1667, 0.2224], ["C", 0.1667, 0.6667, 0.2363], ["C", 0.3333, 0.0, 0.2363], ["C", 0.1667, 0.1667, 0.2363], ["C", 0.3333, 0.5, 0.2363], ["C", 0.5, 0.8333, 0.2363], ["C", 0.5, 0.3333, 0.2363], ["C", 0.6667, 0.6667, 0.2363], ["C", 0.8333, 0.0, 0.2363], ["C", 0.6667, 0.1667, 0.2363], ["C", 0.8333, 0.5, 0.2363], ["C", 0.0, 0.8333, 0.2363], ["C", 0.0, 0.3333, 0.2363], ["H", 0.1667, 0.6667, 0.2599], ["H", 0.3333, 0.0, 0.2599], ["H", 0.1667, 0.1667, 0.2599], ["H", 0.3333, 0.5, 0.2599], ["H", 0.5, 0.8333, 0.2599], ["H", 0.5, 0.3333, 0.2599], ["H", 0.6667, 0.6667, 0.2599], ["H", 0.8333, 0.0, 0.2599], ["H", 0.6667, 0.1667, 0.2599], ["H", 0.8333, 0.5, 0.2599], ["H", 0.0, 0.8333, 0.2599], ["H", 0.0, 0.3333, 0.2599], ["O", 0.6501, 0.218, 0.8587], ["O", 0.3068, 0.7668, 0.9109], ["O", 0.321, 0.1852, 0.8305], ["Er", 0.9889, 0.9348, 0.7224], ["Si", 0.81, 0.146, 0.7108], ["Si", 0.695, 0.8565, 0.677], ["O", 0.9213, 0.2945, 0.6912], ["O", 0.3461, 0.4133, 0.6842], ["Er", 0.9668, 0.7672, 0.8066], ["Er", 0.3188, 0.9914, 0.8248], ["Si", 0.9778, 0.4596, 0.6797], ["O", 0.9392, 0.3401, 0.7736], ["O", 0.4856, 0.6916, 0.8894], ["O", 0.4722, 0.2147, 0.8995], ["O", 0.5413, 0.7071, 0.6863], ["O", 0.7981, 0.7085, 0.8753], ["O", 0.6722, 0.4796, 0.9101], ["O", 0.3333, 0.6915, 0.6408], ["O", 0.0991, 0.1752, 0.921], ["Si", 0.3443, 0.1776, 0.7359], ["Si", 0.3149, 0.6359, 0.8952], ["O", 0.4968, 0.4448, 0.8085], ["O", 0.8296, 0.8493, 0.6899], ["Er", 0.4403, 0.7118, 0.7741], ["Er", 0.0742, 0.2412, 0.7656], ["Er", 0.7191, 0.1279, 0.7771], ["O", 0.8545, 0.5004, 0.6864], ["O", 0.3934, 0.9858, 0.8678], ["O", 0.3572, 0.1883, 0.7003], ["O", 0.8491, 0.1842, 0.9626], ["O", 0.4963, 0.4302, 0.8646], ["O", 0.8961, 0.0829, 0.7938], ["Si", 0.3868, 0.352, 0.8355], ["Si", 0.8248, 0.3343, 0.8616], ["Si", 0.3129, 0.9094, 0.7637], ["O", 0.1517, 0.314, 0.6388], ["O", 0.3796, 0.0502, 0.7433], ["O", 0.1789, 0.8847, 0.7839], ["Si", 0.0215, 0.1613, 0.6524], ["Er", 0.6135, 0.6816, 0.8523], ["O", 0.2609, 0.3967, 0.8385], ["O", 0.0132, 0.9928, 0.9645], ["O", 0.6248, 0.5111, 0.6847], ["O", 0.1886, 0.8332, 0.6413], ["O", 0.143, 0.5345, 0.8091], ["Si", 0.3331, 0.8342, 0.6544], ["O", 0.7065, 0.1666, 0.7335], ["O", 0.2926, 0.155, 0.9619], ["O", 0.6823, 0.852, 0.6409], ["Si", 0.5347, 0.1157, 0.8846], ["O", 0.9873, 0.5091, 0.9623], ["O", 0.9124, 0.5586, 0.7967], ["O", 0.8214, 0.6456, 0.6414], ["O", 0.3575, 0.6435, 0.9628], ["O", 0.878, 0.3308, 0.8277], ["O", 0.4225, 0.669, 0.822], ["Si", 0.2872, 0.2433, 0.6755], ["O", 0.2351, 0.4987, 0.918], ["O", 0.8421, 0.6526, 0.9648], ["O", 0.1601, 0.9704, 0.9177], ["O", 0.4425, 0.9419, 0.7877], ["Si", 0.982, 0.6545, 0.9503], ["O", 0.1083, 0.16, 0.6827], ["O", 0.9616, 0.6498, 0.9142], ["Si", 0.1441, 0.0773, 0.9398], ["O", 0.6581, 0.8969, 0.774], ["O", 0.6734, 0.3606, 0.6425], ["O", 0.3933, 0.4041, 0.9188], ["Si", 0.4542, 0.45, 0.7729], ["Si", 0.2609, 0.5478, 0.8332], ["O", 0.3286, 0.8321, 0.6896], ["O", 0.9032, 0.8646, 0.7675], ["O", 0.1162, 0.5722, 0.7001], ["O", 0.2226, 0.5983, 0.8643], ["Si", 0.8046, 0.9076, 0.7877], ["O", 0.1169, 0.8429, 0.8426], ["O", 0.4841, 0.9907, 0.9642], ["O", 0.1805, 0.1311, 0.7452], ["O", 0.1284, 0.7913, 0.9635], ["O", 0.9083, 0.3057, 0.887], ["O", 0.6667, 0.8397, 0.963], ["O", 0.709, 0.0075, 0.6894], ["Si", 0.9675, 0.4471, 0.8013], ["O", 0.1888, 0.3617, 0.965], ["O", 0.5013, 0.5344, 0.639], ["O", 0.4789, 0.4957, 0.9657], ["O", 0.4761, 0.9776, 0.6417], ["Er", 0.5308, 0.8753, 0.9338], ["O", 0.0968, 0.8107, 0.7177], ["Si", 0.5015, 0.548, 0.6745], ["Si", 0.8156, 0.5854, 0.8913], ["Er", 0.0005, 0.2953, 0.9277], ["O", 0.4581, 0.3203, 0.7545], ["O", 0.006, 0.0143, 0.6381], ["Si", 0.1938, 0.7397, 0.7119], ["O", 0.875, 0.1611, 0.6411], ["O", 0.6098, 0.0547, 0.9055], ["O", 0.5593, 0.6115, 0.7621], ["O", 0.0067, 0.4842, 0.6437], ["O", 0.9203, 0.1138, 0.7305], ["O", 0.8473, 0.4978, 0.8659], ["O", 0.3263, 0.1979, 0.6435], ["Er", 0.176, 0.8389, 0.8884], ["Si", 0.339, 0.479, 0.9457], ["O", 0.2846, 0.7619, 0.7448], ["Si", 0.7429, 0.5057, 0.6636], ["Si", 0.5033, 0.3781, 0.9002], ["O", 0.2925, 0.4326, 0.7722], ["O", 0.7736, 0.8081, 0.8173]]}, "definitions": "The barrier for holes is the channel's valence edge less the insulator's, and that for electrons is the insulator's conduction edge less the channel's. By our own rule, the glass's valence edge passes over one filled level for every 20 anions, which in oxides usually puts it 0.2 to 0.7 eV under the highest, and with nitrogen can put it further. Its conduction edge passes over up to as many empty levels that are spread over fewer than ten atoms.", "run_times": ["r²SCAN and HSE06 on the channel's crystal in our DFT code (8 atoms): 8 s on 16 vCPUs (Intel Xeon).", "melt, quench and vibrations of the glass with PET-MAD, 6 runs (114 atoms): 875 to 1,836 s each on 4 vCPUs (AMD EPYC, Intel Xeon).", "r²SCAN relaxation of the glass in our DFT code, 6 runs (114 atoms): 257 to 778 s each on 16 vCPUs (AMD EPYC, Intel Xeon).", "levels of the glass in our DFT code, once with HSE06 and twice with dielectric-dependent PBE0, 6 runs (114 atoms): 274 to 565 s each on 16 vCPUs (AMD EPYC).", "melt and quench of the insulator on the channel with PET-MAD, 10 runs (277 atoms): 993 to 1,587 s each on 16 vCPUs (AMD EPYC).", "r²SCAN relaxation of the stack in our DFT code, 10 runs (373 atoms): 217 to 837 s each on 16 vCPUs (AMD EPYC, Intel Xeon)."]}